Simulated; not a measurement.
{"formula": "C16H28N6O16U2", "space_group": "P-1", "property": "electric field gradients and quadrupole couplings", "method": {"name": "r²SCAN+rVV10", "program": "dft", "known_error": "In our tests on 74 crystals, 83 quadrupole couplings of various elements lay typically 10% from the measured ones, and within 25% four times in five, though small ones can be far off."}, "notes": ["The gradients are for atoms at rest. Vzz is the tensor's principal value of largest size. A coupling is the size of eQVzz/h, for the isotope's tabulated quadrupole moment Q (Stone, IAEA, INDC(NDS)-0833, 2021). A site's number counts its element's sites in the structure's order. The gradients are calculated with harder PAW data than usual, which can change the gradients at elements other than U by about a tenth.", "Spin–orbit coupling is left out, which can move the gradients at and beside U. In our tests it moved some heavy elements' by next to nothing, and Bi's in Bi₂Se₃ by over half.", "Our tests had no ²H, and no ¹⁴N in a molecule. Where water or a CH₃, NH₃ or NH₄ group turns, a measured coupling is an average, and can be far smaller.", "The remaining notes are on the crystal's structure and ground state.", "In a crystal of molecules, the gap in r²SCAN+rVV10 was typically 35 to 45% narrower than by G₀W₀ in our tests.", "With spin–orbit coupling a gap in r²SCAN+rVV10 is usually too narrow, so it needn't be nearer the real one than the gap without."], "caution": "Some of these results are doubtful; see the notes after them.", "values": {"sites": {"N1": {"Vzz_1e21_V_per_m2": 0.62, "asymmetry": 0.21, "isotope": "14N", "quadrupole_coupling_size_MHz": 0.308, "highest_NQR_line_MHz": 0.248}, "N2": {"Vzz_1e21_V_per_m2": -6.03, "asymmetry": 0.23, "isotope": "14N", "quadrupole_coupling_size_MHz": 2.98, "highest_NQR_line_MHz": 2.4}, "N3": {"Vzz_1e21_V_per_m2": -5.46, "asymmetry": 0.38, "isotope": "14N", "quadrupole_coupling_size_MHz": 2.7, "highest_NQR_line_MHz": 2.28}, "H1": {"Vzz_1e21_V_per_m2": 2.65, "asymmetry": 0.03, "isotope": "2H", "quadrupole_coupling_size_MHz": 0.183, "highest_NQR_line_MHz": 0.139}, "H2": {"Vzz_1e21_V_per_m2": 2.58, "asymmetry": 0.02, "isotope": "2H", "quadrupole_coupling_size_MHz": 0.178, "highest_NQR_line_MHz": 0.135}, "H3": {"Vzz_1e21_V_per_m2": 3.16, "asymmetry": 0.16, "isotope": "2H", "quadrupole_coupling_size_MHz": 0.218, "highest_NQR_line_MHz": 0.172}, "H4": {"Vzz_1e21_V_per_m2": 2.67, "asymmetry": 0.02, "isotope": "2H", "quadrupole_coupling_size_MHz": 0.185, "highest_NQR_line_MHz": 0.139}, "H5": {"Vzz_1e21_V_per_m2": 2.59, "asymmetry": 0.07, "isotope": "2H", "quadrupole_coupling_size_MHz": 0.179, "highest_NQR_line_MHz": 0.137}, "H6": {"Vzz_1e21_V_per_m2": 2.61, "asymmetry": 0.05, "isotope": "2H", "quadrupole_coupling_size_MHz": 0.18, "highest_NQR_line_MHz": 0.138}, "H7": {"Vzz_1e21_V_per_m2": 2.7, "asymmetry": 0.0, "isotope": "2H", "quadrupole_coupling_size_MHz": 0.186, "highest_NQR_line_MHz": 0.14}, "H8": {"Vzz_1e21_V_per_m2": 2.66, "asymmetry": 0.04, "isotope": "2H", "quadrupole_coupling_size_MHz": 0.184, "highest_NQR_line_MHz": 0.14}, "H9": {"Vzz_1e21_V_per_m2": 2.6, "asymmetry": 0.06, "isotope": "2H", "quadrupole_coupling_size_MHz": 0.18, "highest_NQR_line_MHz": 0.138}, "H10": {"Vzz_1e21_V_per_m2": 2.54, "asymmetry": 0.06, "isotope": "2H", "quadrupole_coupling_size_MHz": 0.176, "highest_NQR_line_MHz": 0.134}, "H11": {"Vzz_1e21_V_per_m2": 2.94, "asymmetry": 0.17, "isotope": "2H", "quadrupole_coupling_size_MHz": 0.203, "highest_NQR_line_MHz": 0.161}, "H12": {"Vzz_1e21_V_per_m2": 2.58, "asymmetry": 0.02, "isotope": "2H", "quadrupole_coupling_size_MHz": 0.178, "highest_NQR_line_MHz": 0.134}, "H13": {"Vzz_1e21_V_per_m2": 2.62, "asymmetry": 0.03, "isotope": "2H", "quadrupole_coupling_size_MHz": 0.181, "highest_NQR_line_MHz": 0.137}, "H14": {"Vzz_1e21_V_per_m2": 2.57, "asymmetry": 0.03, "isotope": "2H", "quadrupole_coupling_size_MHz": 0.178, "highest_NQR_line_MHz": 0.135}, "U": {"Vzz_1e21_V_per_m2": 98.0, "asymmetry": 0.29, "Vzz_axis": "towards a neighbouring O"}, "C1": {"Vzz_1e21_V_per_m2": 4.65, "asymmetry": 0.37}, "C2": {"Vzz_1e21_V_per_m2": 1.06, "asymmetry": 0.52}, "C3": {"Vzz_1e21_V_per_m2": 1.29, "asymmetry": 0.78}, "C4": {"Vzz_1e21_V_per_m2": 3.53, "asymmetry": 0.25}, "C5": {"Vzz_1e21_V_per_m2": 3.45, "asymmetry": 0.16}, "C6": {"Vzz_1e21_V_per_m2": 1.59, "asymmetry": 0.85}, "C7": {"Vzz_1e21_V_per_m2": 1.21, "asymmetry": 0.46}, "C8": {"Vzz_1e21_V_per_m2": 4.77, "asymmetry": 0.39}, "O1": {"Vzz_1e21_V_per_m2": 20.7, "asymmetry": 0.53, "isotope": "17O", "quadrupole_coupling_size_MHz": 12.8, "highest_NQR_line_MHz": 3.67}, "O2": {"Vzz_1e21_V_per_m2": -20.6, "asymmetry": 0.84, "isotope": "17O", "quadrupole_coupling_size_MHz": 12.8, "highest_NQR_line_MHz": 3.46}, "O3": {"Vzz_1e21_V_per_m2": -11.9, "asymmetry": 0.89, "isotope": "17O", "quadrupole_coupling_size_MHz": 7.35, "highest_NQR_line_MHz": 1.98}, "O4": {"Vzz_1e21_V_per_m2": 20.8, "asymmetry": 0.5, "isotope": "17O", "quadrupole_coupling_size_MHz": 12.9, "highest_NQR_line_MHz": 3.7}, "O5": {"Vzz_1e21_V_per_m2": -0.6, "asymmetry": 0.97, "isotope": "17O", "quadrupole_coupling_size_MHz": 0.369, "highest_NQR_line_MHz": 0.098}, "O6": {"Vzz_1e21_V_per_m2": 0.94, "asymmetry": 0.66, "isotope": "17O", "quadrupole_coupling_size_MHz": 0.58, "highest_NQR_line_MHz": 0.162}, "O7": {"Vzz_1e21_V_per_m2": 11.5, "asymmetry": 0.92, "isotope": "17O", "quadrupole_coupling_size_MHz": 7.13, "highest_NQR_line_MHz": 1.91}, "O8": {"Vzz_1e21_V_per_m2": 26.5, "asymmetry": 0.4, "isotope": "17O", "quadrupole_coupling_size_MHz": 16.4, "highest_NQR_line_MHz": 4.78}}}, "structure": {"cell": {"a": 8.69, "b": 8.647, "c": 9.474, "alpha": 68.29, "beta": 81.19, "gamma": 69.05}, "sites": [["N", "2i", -0.0046, 0.3159, 0.0188], ["N", "2i", 0.1244, 0.8529, 0.3063], ["N", "2i", 0.3949, 0.2384, 0.4039], ["H", "2i", 0.0434, 0.2121, 0.3719], ["H", "2i", 0.0823, 0.5873, 0.6089], ["H", "2i", 0.1206, 0.8928, 0.1911], ["H", "2i", 0.1891, 0.8807, 0.6034], ["H", "2i", 0.1795, 0.4583, 0.354], ["H", "2i", 0.2757, 0.9743, 0.3453], ["H", "2i", 0.3119, 0.6646, 0.6183], ["H", "2i", 0.3039, 0.6137, 0.1334], ["H", "2i", 0.3292, 0.47, 0.4539], ["H", "2i", 0.3768, 0.7554, 0.3533], ["H", "2i", 0.3865, 0.1482, 0.5085], ["H", "2i", 0.4002, 0.3475, 0.071], ["H", "2i", 0.4023, 0.6584, 0.8981], ["H", "2i", 0.4876, 0.553, 0.2271], ["U", "2i", 0.2747, 0.1207, 0.8643], ["C", "2i", 0.0116, 0.793, 0.398], ["C", "2i", 0.0586, 0.7297, 0.5607], ["C", "2i", 0.2135, 0.7784, 0.554], ["C", "2i", 0.262, 0.8443, 0.3834], ["C", "2i", 0.3116, 0.4276, 0.3641], ["C", "2i", 0.394, 0.5046, 0.2111], ["C", "2i", 0.4752, 0.3493, 0.1531], ["C", "2i", 0.4864, 0.191, 0.2926], ["O", "2i", 0.0105, 0.6748, 0.1176], ["O", "2i", 0.1228, 0.6116, 0.9152], ["O", "2i", 0.1159, 0.2131, 0.6428], ["O", "2i", 0.1347, 0.2246, 0.0813], ["O", "2i", 0.1974, 0.9401, 0.9612], ["O", "2i", 0.337, 0.3091, 0.7593], ["O", "2i", 0.4299, 0.9667, 0.6928], ["O", "2i", 0.4562, 0.0399, 0.0548]], "relaxed_in": "r²SCAN+rVV10", "starting_structure": "a measured one from the Crystallography Open Database"}, "ground_state": {"method": "r²SCAN+rVV10", "program": "dft", "energy_above_hull_meV_per_atom": 290, "magnetic_order": "none"}, "notes_on_the_results": {"notes": ["Where the asymmetry is near 1, Vzz's sign and axis say little."]}, "run_times": {"this_property": ["r²SCAN+rVV10 single point with electric field gradients (68 atoms, 80 k-points, 800 eV cutoff): 2.8 min on 16 vCPUs (AMD EPYC)."]}}